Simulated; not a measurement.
{"formula": "Zr3Ir2PdZnGa2", "space_group": "Amm2", "property": "plasma frequency and Fermi velocity", "method": {"name": "r²SCAN", "program": "The DFT code and BoltzTraP2 26.3.1", "known_error": "In our tests on 28 metals, its plasma frequencies missed the measured ones by 13% in the median and were mostly too high, most of all in the magnets Fe and FeSn, at 1.7 and 2.6 times the measured."}, "notes": ["BoltzTraP2 interpolated the bands from 228 irreducible k-points. The sums over the Fermi surface are at 300 K, without spin–orbit coupling. The plasma frequency is Drude's, unscreened. All electrons are taken to have one mean free path λ, which isn't calculated. Correlations that make electrons heavier are left out."], "structure": {"cell": {"a": 3.369, "b": 12.574, "c": 7.282}, "sites": [["Zr", "2a", 0, 0, 0], ["Zr", "4d", 0, 0.1993, 0.3915], ["Ir", "4e", 0.5, 0.1682, 0.0927], ["Pd", "2a", 0, 0, 0.5979], ["Zn", "2b", 0.5, 0, 0.3237], ["Ga", "4e", 0.5, 0.1343, 0.7286]], "relaxed_in": "r²SCAN", "starting_structure": "a calculated one from the Open Quantum Materials Database"}, "values": {"plasma_frequency_eV": 3.39, "rms_fermi_velocity_1e5_m_per_s": 4.24, "resistivity_times_mean_free_path_1e-16_ohm_m2": 19.9, "lowest_plasma_frequency_eV": 2.15, "highest_plasma_frequency_eV": 4.94, "resistivity_times_mean_free_path_along_best_axis_1e-16_ohm_m2": 10.7, "resistivity_times_mean_free_path_along_worst_axis_1e-16_ohm_m2": 37.9}, "ground_state": {"method": "r²SCAN", "program": "dft", "energy_above_hull_meV_per_atom": 0, "magnetic_order": "none"}, "notes_on_the_results": {"notes": ["The plasma frequency is 4.94 eV along a, 2.35 along c and 2.15 along b, with a root mean square of 3.39. On their own k-mesh, these sums have 0.42 states per eV and atom at the Fermi level.", "The resistivity times λ is 10.7 × 10⁻¹⁶ Ω m² along a, 31.8 along c and 37.9 along b, with a harmonic mean of 19.9."]}, "run_times": {"this_property": ["r²SCAN single point with band energies (9 atoms, 288 k-points, bands at 92 k-points): 24 s on 4 vCPUs (AMD EPYC).", "r²SCAN single point with band energies, 2 runs (9 atoms, 288 k-points): 12 s (bands at 228 k-points) and 21 s (bands at 320 k-points) on 16 vCPUs (AMD EPYC).", "BoltzTraP2, band interpolation and Boltzmann transport, 2 runs (9 atoms, 6 bands): 5 s (228 irreducible k-points) and 6 s (92 irreducible k-points) on 4 vCPUs (AMD EPYC).", "Together these used 11 vCPU-minutes."]}}